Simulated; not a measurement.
{"subject": "Segregation of S in place of Ru to the Σ3 (111)[1-10] symmetric tilt boundary of RuAl (CsCl type)", "series": ["Guests in place of Ru at the Σ3 (111)[1-10] symmetric tilt boundary of RuAl (CsCl type), in which the guest changes", "S in place of Ru at the grain boundaries of RuAl (CsCl type), in which the boundary changes"], "method": "Plane-wave PAW r²SCAN, at a cutoff of 450 eV, with no spin–orbit coupling, zero-point energy or entropy. The periodic cell has 112 sites and one guest for every 0.62 nm² of the boundary, 8.4 Å from its images. Its size is fixed, and its second boundary, whose atoms are held, is 12.5 Å away. The learned potential PET-MAD proposed forms at the boundary from 24 starts. r²SCAN relaxed 1 of those forms, mostly the likeliest to be lowest. The perfect crystal, in a cell of 128 sites, was searched likewise. Throughout, the perfect crystal included, the guest replaces one Ru atom. It may prefer another sort of site, which isn't compared here. A guest beside a vacancy wasn't tried, and a large one may lie lower there. Relaxations ran to 0.015 eV/Å, looser than the program's default, on 6 k-points with a Gaussian smearing of 0.25 eV. Each energy is a single point on 39 k-points, at a smearing of 0.15 eV, with a search for lower electronic states, extrapolated to no smearing. In those the program solves a few k-points and interpolates to the rest, which isn't its default, and the search's trials take a coarser mesh. The other cells' meshes are about as dense. The other methods are such single points on r²SCAN's lowest structures, scaled to their own volume of RuAl: PBEsol (360 eV, lengths × 0.9975) and RPBE (360 eV, lengths × 1.0131). Neighbours are an element's atoms up to 1.25 times as far as its nearest. A segregation energy is a form's energy less that of the guest's lowest form in the perfect crystal, so a negative one means that the boundary binds it. Whether the guest would dissolve or precipitate isn't tested.", "known_errors": "In our tests on 6 cases in conducting compounds, twice the area moved the lowest segregation energy by 0.03 eV on average (3% of the mean size, and at most 0.05 eV), and the change in the work of separation by 0.02 eV on average (2% of the mean size, and at most 0.03 eV). Harder searches on other potentials found a form over 0.05 eV lower, in the bulk or at the boundary, in 1 of 20 random cases, and on the faces in 1 of 20. The wider cells were of NiAl, RuAl and TiN, the searches were in those, ZrN and TaN, and neither had a silicide or an antisite.", "lab_check": "Too few measurements could be compared to pass or fail our segregation energies in conducting compounds. Against the only one, a loosely measured free energy in NiAl, r²SCAN bound the guest too strongly, by 438% of the measured size.", "clean_boundary": {"method": "r²SCAN", "crystal": "CsCl type", "sigma": 3, "disorientation_deg": 60.0, "energy_J_m2": 1.557, "excess_volume_A": 0.43, "work_of_separation_J_m2": 4.41, "roomiest_hole_radius_A": 2.08, "roomiest_hole_radius_in_the_bulk_A": 1.67, "repeat_in_coincidence_cells": 1, "found_by": "A search of 1,140 trials on interatomic potentials, ranked by the learned PET-MAD, varied the grains' slide, the boundary's number of atoms and its repeat, at the crystal's composition. r²SCAN relaxed the lowest candidates, and this is the lowest of those that ended soundly, or the simplest that ties with it."}, "in_the_perfect_crystal": [{"form": "in place of Ru", "r²SCAN": {"site_without_the_guest": {"neighbours": "8 Al at a mean 2.58 Å and 6 Ru at a mean 2.98 Å", "Voronoi_volume_A3": 13.3}, "guest_off_that_site_A": 0.57, "guest_to_neighbours_A": {"Al": [2.34, 2.62, 2.62, 2.62, 2.91, 2.91, 2.92], "Ru": [2.57, 2.58, 2.58]}, "guest_Voronoi_volume_A3": 14.4, "largest_move_of_the_host_A": 0.32, "guest_Bader_charge_e": -1.23}}], "at_the_boundary": [{"form": "in place of Ru, 1.2 Å from the plane", "such_places_per_nm2": 12.98, "r²SCAN": {"site_without_the_guest": {"neighbours": "4 Ru at a mean 2.70 Å and 7 Al at a mean 2.63 Å", "Voronoi_volume_A3": 13.6}, "guest_to_neighbours_A": {"Ru": [2.27, 2.68, 2.68, 2.68], "Al": [2.52, 2.65, 2.65, 2.65, 2.84, 2.84, 2.84]}, "guest_Voronoi_volume_A3": 13.8, "largest_move_of_the_host_A": 0.21, "guest_Bader_charge_e": -1.22, "segregation_energy_eV": -1.33}}], "lowest_form": {"segregation_energy_eV": {"r²SCAN": -1.33, "PBEsol": -1.39, "RPBE": -1.17}, "agreement": "The methods agree on the sign. In r²SCAN, PBEsol and RPBE the boundary binds the guest. They span 0.22 eV, or 16% of the largest."}, "cohesion": {"method": "The cell is parted at a weak cut, though not the weakest, by 13 Å of vacuum, with a dipole correction, and relaxed. The change in the work of separation is the guest's energy on the faces less that in its lowest form at the boundary (Rice and Wang's measure), so a positive one strengthens it and a negative one embrittles it. This is ideal brittle parting, with no plasticity, and it matters only as far as the guest gathers there. r²SCAN relaxed 3 of the potential's forms on the faces.", "lab_check": "Too few measurements could be compared to pass or fail our changes to cohesion in conducting compounds. r²SCAN had the right sign for 0 of 2 guests that mechanical tests find to strengthen NiAl's boundaries, or for 2 of 2 with the guest left where the cut finds it. No other compound was checked.", "doubts": ["Some of these results are doubtful; see the notes after them."], "with_the_guest_in_its_lowest_form_on_or_just_under_either_face": {"form": "in place of Ru, in the outermost plane of a face that ends in Ru", "r²SCAN": {"site_without_the_guest": {"neighbours": "4 Al at a mean 2.52 Å and 3 Ru at a mean 2.81 Å"}, "guest_off_that_site_A": 0.56, "guest_to_neighbours_A": {"Al": [2.3, 2.61, 2.75, 2.75], "Ru": [2.63, 2.63]}, "largest_move_of_the_host_A": 0.3, "guest_Bader_charge_e": -1.19, "change_in_work_function_eV": -0.05}}, "with_the_guest_left_where_that_cut_finds_it": "the same form", "notes_on_the_results": {"doubts": ["In r²SCAN, PBEsol and RPBE, on the faces, the cell without the guest is magnetic, and the guest can change its moments.", "So its faces are metastable, and the value of a guest that disturbs them is unsure by up to about 0.8 eV."]}}, "structure": {"about": "The lowest form at the boundary, relaxed in r²SCAN, in Å, from the guest outwards. The boundary is normal to z.", "cell": [[8.437, 0.0, 0.0], [4.219, 7.307, 0.0], [0.0, 0.0, 24.968]], "atoms": "S 0.00 0.00 0.00; Ru 0.00 0.00 2.27; Al 0.00 0.00 -2.52; Al -2.21 1.28 -0.68; Al 2.21 1.28 -0.68; Al 0.00 -2.56 -0.68; Ru -2.03 -1.17 -1.29; Ru 2.03 -1.17 -1.29; Ru 0.00 2.35 -1.29; Al -2.14 -1.24 1.40; Al 2.14 -1.24 1.40; Al 0.00 2.48 1.39; Ru 0.00 -2.42 -3.18; Ru -2.10 1.21 -3.18; Ru 2.10 1.21 -3.18; Al 0.00 -2.35 3.26; Al 2.03 1.17 3.26; Al -2.04 1.17 3.26; Ru -4.22 0.00 0.21; Ru -2.11 -3.65 0.22; Ru 0.00 2.47 4.00; Ru 2.14 -1.24 4.00; Ru -2.14 -1.24 4.00; Al -2.11 -1.22 -4.04; Al 2.12 -1.22 -4.04; Al 0.00 2.44 -4.04; Al -2.11 -3.65 -2.40; Al -4.22 0.00 -2.40; Al -4.22 -2.44 -0.59; Ru 4.22 0.04 2.54; Ru 2.14 3.63 2.54; Al 0.00 0.00 4.94; Ru 0.00 0.00 -4.96; Al 4.22 2.44 1.22; Ru 4.22 2.43 -1.44; Ru -4.22 -2.43 -3.10; Al -4.22 -2.43 3.32; Ru 4.22 2.44 3.88; Ru 2.10 1.22 5.81; Ru 0.00 -2.43 5.81; Ru -2.11 1.22 5.81; Al -2.11 1.22 -5.81; Al 2.11 1.22 -5.81; Al 0.00 -2.44 -5.81; Al 4.22 2.44 -4.07; Ru -2.11 -3.65 -4.91; Ru -4.22 -0.01 -4.91; Al 4.22 0.00 5.10; Al -2.11 -3.65 5.10; Al 2.11 -3.65 5.11; Ru 0.00 2.44 -6.67; Ru -2.11 -1.22 -6.67; Ru 2.11 -1.22 -6.67; Al 2.11 -1.22 6.69; Al 0.00 2.43 6.69; Al -2.11 -1.22 6.69; Ru -6.32 -3.65 0.22; Al 0.00 0.00 -7.43; Ru 0.00 0.00 7.53; Al -4.22 -2.44 -5.78; Ru -4.22 -2.44 5.86; Al -6.32 -3.65 -2.40; Ru 6.29 3.63 2.54; Al 4.22 2.44 6.67; Ru 4.22 2.43 -6.68; Al -2.11 3.65 -7.41; Al 2.11 3.65 -7.41; Al -4.22 0.00 -7.41; Ru 4.22 0.00 7.58; Ru 2.11 3.65 7.58; Al 2.10 1.21 8.44; Al -2.10 1.21 8.44; Al 0.00 -2.43 8.44; Ru -6.32 -3.65 -4.91; Ru 2.11 1.22 -8.55; Ru -2.11 1.22 -8.55; Ru 0.00 -2.44 -8.55; Al 0.00 2.44 -9.20; Al 2.11 -1.22 -9.20; Al -2.11 -1.22 -9.20; Ru 0.00 2.43 9.32; Ru 2.11 -1.22 9.32; Ru -2.11 -1.22 9.32; Al -4.22 -2.44 8.46; Ru -4.22 -2.44 -8.54; Ru 0.00 0.00 -10.00; Al 0.00 0.00 10.04; Al 4.22 2.44 -9.20; Ru 4.22 2.43 9.31; Ru 6.32 3.65 7.58; Ru 2.11 3.65 -10.00; Ru -4.22 0.00 -10.00; Al 2.11 3.65 10.06; Al 4.22 0.00 10.06; Al 2.11 1.22 -11.16; Al -2.11 1.22 -11.16; Al 0.00 -2.44 -11.16; Ru -2.11 1.22 11.19; Ru 2.11 1.22 11.19; Ru 0.00 -2.43 11.19; Al 0.00 2.44 11.85; Al 2.11 -1.22 11.85; Al -2.11 -1.22 11.85; Al -4.22 -2.44 -11.16; Ru -4.22 -2.44 11.19; Ru 0.00 0.00 -12.32; Ru 6.33 3.65 -10.00; Al 6.33 3.65 10.06; Al 4.22 2.44 11.85; Ru 2.11 3.65 -12.32; Ru -4.22 0.00 -12.32; Ru 6.33 3.65 -12.32"}, "run_times": ["relaxations with the learned potential PET-MAD, which propose the guest's sites, 3 runs (112 to 128 atoms): 81 to 141 s each on 16 vCPUs (AMD EPYC).", "r²SCAN relaxation, 11 runs (112 to 128 atoms): 88 to 3,110 s each on 8 vCPUs (AMD EPYC, Intel Xeon).", "r²SCAN single point, with a search for lower electronic states, in the DFT code (128 atoms): 162 s on 16 vCPUs (AMD EPYC).", "r²SCAN single point, with a search for lower electronic states, in the DFT code (128 atoms): 33 s on one H100.", "PBEsol stresses of the perfect crystal, for its lattice, in the DFT code (2 atoms): 5 s on 16 vCPUs (AMD EPYC).", "PBEsol single point, with a search for lower electronic states, in the DFT code (128 atoms): 56 s on 16 vCPUs (AMD EPYC).", "PBEsol single point, with a search for lower electronic states, in the DFT code, 3 runs (112 to 128 atoms): 17 to 45 s each on one H200.", "RPBE stresses of the perfect crystal, for its lattice, in the DFT code (2 atoms): 5 s on 16 vCPUs (AMD EPYC).", "RPBE single point, with a search for lower electronic states, in the DFT code (128 atoms): 146 s on 16 vCPUs (AMD EPYC).", "RPBE single point, with a search for lower electronic states, in the DFT code (128 atoms): 21 s on one H100.", "r²SCAN single point, with a search for lower electronic states, in the DFT code, 2 runs (112 atoms): 710 to 793 s each on 8 vCPUs (AMD EPYC, Intel Xeon).", "PBEsol single point, with a search for lower electronic states, in the DFT code, 2 runs (112 atoms): 312 to 351 s each on 8 vCPUs (AMD EPYC).", "RPBE single point, with a search for lower electronic states, in the DFT code, 2 runs (112 atoms): 347 to 357 s each on 8 vCPUs (AMD EPYC).", "r²SCAN single point, with a search for lower electronic states, in the DFT code, 4 runs (112 atoms): 65 to 93 s each on one H200.", "RPBE single point, with a search for lower electronic states, in the DFT code, 2 runs (112 atoms): 33 to 56 s each on one H200."]}